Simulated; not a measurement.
{"formula": "Cu3As", "space_group": "I-43d", "property": "optical response and colour of a metal", "method": {"name": "r²SCAN", "program": "dft", "known_error": "In our tests on 21 metals, its reflectance near 633 nm missed the measured one by 4 percentage points in the median, but by 19 to 28 in copper, TiN and AuAl₂, and in an earlier test by 38 in VN."}, "notes": ["The spectrum is that of independent particles, without local fields or spin–orbit coupling. The free electrons' damping isn't calculated, but taken as 0.1 eV. The transitions between bands are smeared by 0.1 eV, and their lifetimes, which would smooth peaks and dips, are left out.", "A reflectance is a flat surface's at normal incidence, and the colour is that of its mirror reflection in daylight. They and ε are means over polarisations. The film is free-standing and has that mean ε, and the sunlight is AM1.5G. The sphere is far smaller than the wavelength, and a value for a range is a mean over photon energy.", "r²SCAN puts the filled d bands of Cu too high, so any transitions from them begin too low, in a true metal by some tenths of an eV.", "The lowest plasmon is taken as the first energy at which ε₁ rises through zero with an ε₂ under 2, or under 5 if that zero is sharp. The strongest peak of energy loss can lie far higher. Over 8 eV ε₁ often grazes zero, so the plasmon can be many eV wide, and another zero could have counted. Its energy hasn't been tested against measurement."], "caution": "The crystal's structure or ground state is in some doubt; see the notes after the results.", "structure": {"cell": {"a": 9.572}, "sites": [["Cu", "48e", 0.0313, 0.1177, 0.6824], ["As", "16c", 0.0335, 0.0335, 0.0335]], "relaxed_in": "r²SCAN", "starting_structure": "a measured one from the Crystallography Open Database"}, "values": {"unscreened_plasma_energy_of_free_electrons_eV": 2.19, "lowest_plasmon_eV": 17.38, "interband_onset_eV": null, "reflectance_percent": {"450 nm": 48, "550 nm": 53, "633 nm": 56, "650 nm": 57}, "permittivity_at_633_nm": {"ε1": -2.4, "ε2": 20}, "interband_ε2": {"0.5 eV": 93, "0.75 eV": 45, "1 eV": 42, "1.25 eV": 30, "1.5 eV": 23, "2 eV": 19, "3 eV": 12, "5 eV": 7.7}, "plasmonic_quality_−ε1/ε2_at_633_nm": 0.12, "colour_CIELAB": {"L*": 78, "a*": 0, "b*": 6, "C*": 6}, "sunlight_absorbed_by_an_opaque_piece_percent": 43, "daylight_through_a_10_nm_film_percent": 26, "absorption_of_a_small_sphere_in_water_um2_per_um3": {"400 to 700 nm": 17, "700 to 1350 nm": 5.1}, "mean_interband_ε2_from_800_to_2500_nm": 42}, "ground_state": {"method": "r²SCAN", "program": "dft", "energy_above_hull_meV_per_atom": 7, "magnetic_order": "none"}, "notes_on_the_results": {"notes": ["The mean ε₁ first rises through zero at 0.25 eV, but with an ε₂ of 118 that is too damped to count as a plasmon. The lowest zero that is sharp, or has little loss, is the plasmon at 17.38 eV.", "The mean ε₂ of the transitions between bands is already over 1 at 0.3 eV, the lowest energy that is looked at, so no onset is given. A clear window, in which it stays under 1 just above the plasmon, is looked for only where the plasmon lies under 5 eV.", "The absorption of a small sphere of it in water has no strong, clear peak between 0.5 and 5 eV, but rises to 62 μm² per μm³ by 5 eV. The sphere's plasmon needs ε₁ near −3.5 and a small ε₂.", "The remaining notes are on the crystal's structure and ground state.", "Learned potentials relaxed some other structures of this formula and put them higher, and DFT didn't calculate them, so one may still be lower."]}, "run_times": {"this_property": ["r²SCAN single point with independent-particle optics (32 atoms, 6×6×6 k-mesh, 425 bands, k·p interpolation between the k-points): 1.9 min on 16 vCPUs (AMD EPYC)."]}}